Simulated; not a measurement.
{"formula": "Sr2Zn3Ge", "space_group": "Pmm2", "property": "electric field gradients and quadrupole couplings", "method": {"name": "r²SCAN", "program": "dft", "known_error": "In our tests on 74 crystals, 83 quadrupole couplings of various elements lay typically 10% from the measured ones, and within 25% four times in five, though small ones can be far off."}, "notes": ["The gradients are for atoms at rest. Vzz is the tensor's principal value of largest size. A coupling is the size of eQVzz/h, for the isotope's tabulated quadrupole moment Q (Stone, IAEA, INDC(NDS)-0833, 2021). A site's number counts its element's sites in the structure's order."], "caution": "Some of these results are doubtful; see the notes after them.", "structure": {"cell": {"a": 4.313, "b": 4.536, "c": 7.672}, "sites": [["Sr", "1a", 0, 0, 0], ["Sr", "1c", 0.5, 0, 0.4824], ["Zn", "1b", 0, 0.5, 0.3207], ["Zn", "1b", 0, 0.5, 0.6526], ["Zn", "1d", 0.5, 0.5, 0.8296], ["Ge", "1d", 0.5, 0.5, 0.1565]], "relaxed_in": "r²SCAN", "starting_structure": "a calculated one from the Alexandria database"}, "values": {"sites": {"Sr1": {"Vzz_1e21_V_per_m2": -2.32, "asymmetry": 0.78, "isotope": "87Sr", "quadrupole_coupling_size_MHz": 17.1, "highest_NQR_line_MHz": 2.7}, "Sr2": {"Vzz_1e21_V_per_m2": -1.28, "asymmetry": 1.0, "isotope": "87Sr", "quadrupole_coupling_size_MHz": 9.45, "highest_NQR_line_MHz": 1.44}, "Zn1": {"Vzz_1e21_V_per_m2": 8.6, "asymmetry": 0.09, "Vzz_axis": "along b", "isotope": "67Zn", "quadrupole_coupling_size_MHz": 25.4, "highest_NQR_line_MHz": 7.6}, "Zn2": {"Vzz_1e21_V_per_m2": 6.11, "asymmetry": 0.9, "Vzz_axis": "along b", "isotope": "67Zn", "quadrupole_coupling_size_MHz": 18.0, "highest_NQR_line_MHz": 4.85}, "Zn3": {"Vzz_1e21_V_per_m2": 6.56, "asymmetry": 0.65, "Vzz_axis": "along b", "isotope": "67Zn", "quadrupole_coupling_size_MHz": 19.4, "highest_NQR_line_MHz": 5.43}, "Ge": {"Vzz_1e21_V_per_m2": 4.47, "asymmetry": 0.49, "isotope": "73Ge", "quadrupole_coupling_size_MHz": 21.2, "highest_NQR_line_MHz": 3.46}}}, "ground_state": {"method": "r²SCAN", "program": "dft", "energy_above_hull_meV_per_atom": 36, "magnetic_order": "none"}, "notes_on_the_results": {"notes": ["At Sr1, Sr2 and Ge, a coarser mesh of k-points may change the gradient by up to a quarter, or by 0.04 × 10²¹ V/m² where it is small.", "Where the asymmetry is near 1, Vzz's sign and axis say little."]}, "run_times": {"this_property": ["r²SCAN single point with electric field gradients (6 atoms, 2,592 k-points): 26 s on 16 vCPUs (AMD EPYC).", "r²SCAN single point with electric field gradients (6 atoms, 1,200 k-points): 61 s on 4 vCPUs (AMD EPYC).", "Together these used 11 vCPU-minutes."]}}